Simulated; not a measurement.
{"formula": "Cu2NiO4", "space_group": "C2/c", "property": "electric field gradients and quadrupole couplings", "method": {"name": "r²SCAN+U (U = 3 eV on Cu and 2.4 eV on Ni)", "program": "our DFT code", "known_error": "In our tests on 74 crystals, none a known magnet or with a U, 83 quadrupole couplings lay typically 10% from the measured ones, but small ones can be far off, and in four salts with nearly degenerate d orbitals Fe's Mössbauer splittings were mostly 1.6 to 3 times too large."}, "notes": ["The gradients are for atoms at rest. Vzz is the tensor's principal value of largest size. A coupling is the size of eQVzz/h, for the isotope's tabulated quadrupole moment Q (Stone, IAEA, INDC(NDS)-0833, 2021). A site's number counts its element's sites in the structure's order.", "The gradient at Ni is less sure than the known error says. In our repeats of gradients over 0.3 × 10²¹ V/m² that passed our other checks, our DFT code's and VASP's sizes differed by over a quarter at 17 of 48 sites of Ni and 12 of 44 of Ir, against 4% of all others.", "The gradients are those of the magnetic state, whose order, uneven filling of the orbitals or slight distortion can give a site a gradient or an asymmetry that the structure's symmetry forbids. Where it makes a site's atoms differ, the largest is given. An NQR line leaves out the hyperfine field of that order, which would split it.", "The remaining notes are on the crystal's structure and ground state.", "In our tests on oxides of divalent Mn or Ni, the gap in r²SCAN with a U was mostly too narrow, by up to 1.8 eV.", "r²SCAN+U can choose the wrong magnetic order, or give one to a crystal that really has none."], "caution": "The crystal's structure or ground state is in some doubt; see the notes after the results.", "values": {"sites": {"Cu1": {"Vzz_1e21_V_per_m2": -7.45, "asymmetry": 0.42, "Vzz_axis": "at 85° to its shortest bond (to O)", "isotope": "63Cu", "quadrupole_coupling_size_MHz": 39.6, "highest_NQR_line_MHz": 20.4}, "Cu2": {"Vzz_1e21_V_per_m2": -9.3, "asymmetry": 0.36, "isotope": "63Cu", "quadrupole_coupling_size_MHz": 49.5, "highest_NQR_line_MHz": 25.3}, "Ni": {"Vzz_1e21_V_per_m2": -1.02, "asymmetry": 0.6, "isotope": "61Ni", "quadrupole_coupling_size_MHz": 3.98, "highest_NQR_line_MHz": 2.11}, "O1": {"Vzz_1e21_V_per_m2": -12.3, "asymmetry": 0.53, "isotope": "17O", "quadrupole_coupling_size_MHz": 7.59, "highest_NQR_line_MHz": 2.17}, "O2": {"Vzz_1e21_V_per_m2": -9.57, "asymmetry": 0.51, "isotope": "17O", "quadrupole_coupling_size_MHz": 5.93, "highest_NQR_line_MHz": 1.7}}}, "structure": {"cell": {"a": 7.344, "b": 9.612, "c": 5.283, "beta": 133.24}, "sites": [["Cu", "4a", 0, 0, 0], ["Cu", "4c", 0.25, 0.25, 0], ["Ni", "4e", 0, 0.4186, 0.25], ["O", "8f", 0.178, 0.1622, 0.6349], ["O", "8f", 0.1987, 0.4171, 0.7768]], "relaxed_in": "r²SCAN+U (U = 3 eV on Cu and 2.4 eV on Ni)", "starting_structure": "a calculated one from the Materials Project"}, "ground_state": {"method": "r²SCAN+U", "program": "our DFT code", "energy_above_hull_meV_per_atom": 143, "magnetic_order": "antiferromagnetic"}, "notes_on_the_results": {"notes": ["By Löwdin's projections, Cu1's d orbitals hold 9.23 electrons, and dxy + dx²−y² − (dxz + dyz)/2 − dz² is −0.60, with z along the axis of Vzz; Cu2's d orbitals hold 9.23 electrons, and dxy + dx²−y² − (dxz + dyz)/2 − dz² is −0.63, with z along the axis of Vzz. These counts move charge from anions to cations, so they compare only between sites with like neighbours, and to about 0.03 electron. A positive imbalance makes Vzz more positive, but uneven p orbitals, which aren't counted, often outweigh it.", "The remaining notes are on the crystal's structure and ground state.", "The electrons with a U may settle in several states, and this is the lowest that a search found in this cell."]}, "run_times": {"this_property": ["Our DFT code, r²SCAN+U single point with electric field gradients (28 atoms, 144 k-points, spin-polarised): 86 s on 16 vCPUs (AMD EPYC).", "Our DFT code, r²SCAN+U single point (28 atoms, 144 k-points, spin-polarised): 2.0 min on 16 vCPUs (AMD EPYC).", "Together these used 55 vCPU-minutes."]}}